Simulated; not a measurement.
{"formula": "Ag3PTe4", "space_group": "Pmn2_1", "property": "dielectric response", "method": {"name": "r²SCAN perturbation theory for the field, and r²SCAN+rVV10 finite displacements for the vibrations, at 0 K", "program": "dft", "known_error": "In our tests against measurements, in r²SCAN, electronic permittivities were typically 5% off (81 crystals)."}, "notes": ["The remaining notes are on the crystal's structure and ground state.", "The ground state's two gaps alone don't show whether spin–orbit coupling has inverted the bands.", "r²SCAN+rVV10 puts Cu's and Ag's filled d levels too high, so such a compound's gap is typically 0.6 to 1.1 eV too narrow, and can close.", "With spin–orbit coupling a gap in r²SCAN+rVV10 is usually too narrow, unless the bands are inverted, so it needn't be nearer the real one than the gap without."], "caution": "Some of these results are doubtful; see the notes after them.", "values": {"static_permittivity": null, "electronic_permittivity": null, "ionic_permittivity": null, "refractive_index": null, "principal_refractive_indices": null, "birefringence": null, "reflectance_below_the_gap": null, "electronic_polarisability_Å3_per_formula_unit": null, "static_permittivity_tensor": null, "electronic_permittivity_tensor": null, "born_charges_e": null, "infrared_active_frequencies_cm-1": null, "permittivity_that_each_adds": null, "other_optical_frequencies_cm-1": null, "highest_polar_longitudinal_frequency_cm-1": null}, "structure": {"cell": {"a": 8.651, "b": 7.583, "c": 7.243}, "sites": [["Ag", "2a", 0, 0.1494, 0], ["Ag", "4b", 0.2335, 0.3052, 0.4507], ["P", "2a", 0, 0.819, 0.4723], ["Te", "2a", 0, 0.1173, 0.6102], ["Te", "2a", 0, 0.8065, 0.1286], ["Te", "4b", 0.2344, 0.6547, 0.5783]], "relaxed_in": "r²SCAN+rVV10", "starting_structure": "a calculated one from the Open Quantum Materials Database"}, "ground_state": {"method": "r²SCAN+rVV10", "program": "dft", "energy_above_hull_meV_per_atom": 83, "magnetic_order": "none"}, "notes_on_the_results": {"notes": ["The numbers that follow are only as calculated, and are too unsure to count as results. In r²SCAN+rVV10 the least direct gap is only 0.17 eV, under our limit of 0.3 eV, below which the response to a field may not be converged.", "Electronic permittivity ε∞, with the ions held: 14.50 along a, 12.73 along b and 12.30 along c, with a mean of 13.18. Well below the gap and above the vibrations, the mean gives a refractive index of 3.630, and the birefringence is 0.301. The least direct gap is only 0.17 eV in r²SCAN+rVV10, whose gaps are usually too narrow, so the electronic permittivity and the figures that grow with it may be too large. In our tests r²SCAN's ε∞ was 7% above measurement in GaAs, but 29% in Cu₂O, whose band edge has d states.", "Born charges in e, as means over directions: Ag1 +1.12 (principal values +0.92, +1.21 and +1.23), Ag2 +1.00, P +1.45 (principal values +1.02, +1.53 and +1.80), Te1 −1.02 (principal values −1.85, −0.83 and −0.39), Te2 −1.15 (principal values −1.68, −1.28 and −0.49), Te3 −1.20 (principal values −1.95, −1.08 and −0.58). For a shift and a field along c they are +1.10, +0.95, +1.64, −0.93, −1.53 and −1.10.", "Static permittivity, with the ions free and the cell held: 17.6 along a, 14.1 along b and 13.8 along c, with a mean of 15.2. Of the 2.00 that the ions add to the mean permittivity, 0.40 comes from the vibration at 16 cm⁻¹ (kinetic energy 59% Ag and 41% Te), 0.30 from that at 53 cm⁻¹ (54% Ag and 41% Te) and 0.18 from that at 94 cm⁻¹ (71% Ag and 27% Te). The polar vibrations' mean frequency, weighted by what each adds and taken over inverse squares, is 32 cm⁻¹.", "Optical vibrations at Γ, without the longitudinal shift, run from 16 to 340 cm⁻¹, and number 45. The lowest optical vibration's kinetic energy is 59% Ag and 41% Te, and the highest one's 90% P. With the field that a long polar wave brings, the highest frequency in any direction is 342 cm⁻¹.", "The lowest frequency is too near zero to tell whether the crystal would distort, since for such a vibration a real one under 20 cm⁻¹ can't be told from an imaginary one.", "Spin–orbit coupling more than halves the gap in r²SCAN+rVV10, so these values, which leave it out, may be far off."]}, "run_times": {"this_property": ["r²SCAN+rVV10 finite-difference Γ-point phonons with their ground state (16 atoms, 96 k-points): 8.8 min on 16 vCPUs (AMD EPYC).", "r²SCAN DFPT permittivity and Born charges with their ground state (16 atoms, 96 k-points, further k-points of its own for the field's response): 5.1 min on 16 vCPUs (AMD EPYC).", "Together these used 3.7 vCPU-hours."]}}